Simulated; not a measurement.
{"formula": "Ni2Cu3Au2", "space_group": "C2/m", "property": "plasma frequency and Fermi velocity", "method": {"name": "r²SCAN", "program": "The DFT code and BoltzTraP2 26.3.1", "known_error": "In our tests on 28 metals, its plasma frequencies missed the measured ones by 13% in the median and were mostly too high, most of all in the magnets Fe and FeSn, at 1.7 and 2.6 times the measured."}, "notes": ["BoltzTraP2 interpolated the bands from 6918 irreducible k-points. The sums over the Fermi surface are at 300 K, without spin–orbit coupling. The plasma frequency is Drude's, unscreened. All electrons are taken to have one mean free path λ, which isn't calculated. Correlations that make electrons heavier are left out.", "These are the figures of the magnetic order that is given, and can change much with that order."], "caution": "The crystal's structure or ground state is in some doubt; see the notes after the results.", "structure": {"cell": {"a": 8.378, "b": 3.654, "c": 5.987, "beta": 98.8}, "sites": [["Ni", "4i", 0.1488, 0, 0.4318], ["Cu", "2a", 0, 0, 0], ["Cu", "4i", 0.2898, 0, 0.8529], ["Au", "4i", 0.425, 0, 0.2784]], "relaxed_in": "r²SCAN", "starting_structure": "a calculated one from the Alexandria database"}, "values": {"plasma_frequency_eV": 5.02, "rms_fermi_velocity_1e5_m_per_s": 5.48, "resistivity_times_mean_free_path_1e-16_ohm_m2": 11.6, "lowest_plasma_frequency_eV": 4.67, "highest_plasma_frequency_eV": 5.34, "resistivity_times_mean_free_path_along_best_axis_1e-16_ohm_m2": 10.5, "resistivity_times_mean_free_path_along_worst_axis_1e-16_ohm_m2": 13.1}, "ground_state": {"method": "r²SCAN", "program": "dft", "energy_above_hull_meV_per_atom": 65, "magnetic_order": "antiferromagnetic", "kind_of_order_is_decided_in_this_method": false}, "notes_on_the_results": {"notes": ["The plasma frequency is 5.34 eV at 18° from c, 5.05 along b and 4.67 at 18° from the normal to the bc plane, with a root mean square of 5.02. On their own k-mesh, these sums have 0.42 states per eV and atom at the Fermi level.", "The resistivity times λ is 10.5 × 10⁻¹⁶ Ω m² at 20° from [10−1], 11.4 along b and 13.1 along [101], with a harmonic mean of 11.6.", "The remaining notes are on the crystal's structure and ground state.", "The magnetic order is undecided, since the lowest states are too close to rank with confidence. DFT often gives a metal weak moments that the real one lacks, so this one's may not be real."]}, "run_times": {"this_property": ["r²SCAN single point with band energies, 36 runs (14 atoms, 480 k-points, spin-polarised): from 53 s to 1.9 min (both of those: bands at 340 k-points) on 16 vCPUs (AMD EPYC), summing to 49 min.", "BoltzTraP2, band interpolation and Boltzmann transport, 4 runs (14 atoms, 16 bands): from 11 s (112 irreducible k-points) to 49 s (2,378 irreducible k-points) on 4 vCPUs (AMD EPYC), summing to 95 s.", "BoltzTraP2, band interpolation and Boltzmann transport (14 atoms, 16 bands, 6,918 irreducible k-points): 3.6 min on 32 vCPUs (AMD EPYC).", "Together these used 15 vCPU-hours."]}}